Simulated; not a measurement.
{"property": "hyperfine couplings of a paramagnetic defect, as ESR and ENDOR would see them", "host": "hexagonal La₂O₃", "formula": "La2O3", "defect": "a vacancy of O next to a vacancy of O", "symbol": "v_O–v_O", "charge": -2, "spin_S": "1", "lies_on": "site 1 of O's 2 kinds (6 La at a mean 2.73 Å in the crystal) and site 2 of O's 2 kinds (4 La at a mean 2.39 Å in the crystal)", "method": "Every coupling is calculated by DFT, and not measured, in the plane-wave PAW program VASP 6.6.1 (a patched build), with the tensors as in Szász, Hornos, Marsman and Gali (Phys. Rev. B 88, 075202). Each is under its method's name: the screened hybrid HSE06; DD-PBE0, an unscreened hybrid with a share of 1/ε∞ = 0.225 of exact exchange (with ε∞ from r²SCAN in our DFT code); the meta-GGA r²SCAN; or the GGA PBEsol. With less exact exchange a trapped carrier tends to spread further. The cell has 120 sites, on r²SCAN's lattice from our DFT code, with the Γ point alone, a cutoff of 400 eV and the PAW files La_GW and O. The starting structure and the spin came from an earlier search over sites, shapes and spins, in r²SCAN and HSE06 in our DFT code. HSE06 relaxed it at that spin, aiming at forces under 0.05 eV/Å. Each method was then made self-consistent at that one structure and spin, from HSE06's orbitals. The contact term includes VASP's perturbative term for the core's polarisation at O, which VASP finds with a GGA's potential in every method. It leaves out the frozen core's polarisation at La. No quadrupole coupling is given for La, as the field gradient there depends too much on the PAW file or on spin–orbit coupling. No zero-field splitting is given, since this method can't give one for spins on heavier atoms or on separate anions. The calculation is scalar-relativistic, with no spin–orbit coupling, and so has no g shift and no orbital term. It has no vibrations either. Nuclear spins, moments and abundances are from EasySpin's table, after Stone (IAEA INDC(NDS)-0658 and 0650).", "lab_check": "Couplings of a host's own d metal, or of a guest like it, with spin in its d shell are hardly checked, and may be as poor as those of other transition metals. For transition-metal guests' own nuclei, the method missed its check against 28 measured couplings: HSE06's median error in a coupling's size was 39%, with 8 within 30%. DD-PBE0's was 39%, r²SCAN's 51% and PBEsol's 48%. Even the 16 d³ and d⁵ ions of V to Fe, which have little orbital moment, were all too small in size in HSE06, by 30 to 57%. The 5 d⁷ and d⁸ ions of Co, Ni and Cu, whose orbital term is left out, were all too large, by 15 to 216%. For nuclei other than transition-metal guests' own, the method passed its check against 73 measured couplings of 45 centres: HSE06's median error in a coupling's size was 7%, with 65 within 30%. DD-PBE0's was 7%, r²SCAN's 10% and PBEsol's 19%. HSE06's median error in 16 measured quadrupole couplings' sizes was 8%, and 58 of 71 centres had the point group of their source's model. Signs weren't checked, and many of the measured values were read from abstracts or from others' tables. Another 8 measured centres have no finished calculation.", "known_error": "In tests in HSE06 on a few centres, the largest coupling of the atom with the most spin changed by up to 7% in a cell twice as large (5 centres, in SiC, AlN, Si₃N₄ and HfO₂), by up to 3% with a higher cutoff and finer grids (9 centres), and by under 1% when relaxed further (10). In the first two of those tests, weaker couplings changed by up to 11% and 6%. All of those were at the Γ point. For five more centres in smaller cells of InGaZnO₄, In₂O₃ and ZnO, three of them at a mean-value point, the higher cutoff and finer grids changed none by over 4%. In narrower gaps the spin reaches further, and the errors are larger: for Se⁺ in Si, in PBEsol, 512 sites on a mesh changed the nearest Si's coupling by about 20%, and a weaker one by over a factor of two. Each PAW file was tested on a few small radicals or free ions, against all-electron X2C in PySCF in the same functional, with the coupling's operator by our own code. Each isotope below has VASP's error in a for the worst test with s-like spin, and for the worst with pure p or d spin, whose a comes from polarisation alone, where there was such a test. Those errors are percentages of the all-electron HSE06 value, and a positive one lies on the side away from zero. With p or d spin, much of r²SCAN's and PBEsol's difference from HSE06 in a is this error in the core's treatment, so b and the atoms' spins compare the functionals more fairly. The field gradients weren't tested in that way. Quadrupole couplings of B, Zn, Ga, Ge and In may be somewhat off. Searching 61 defects again, with three times the random moves, found a lower state at 7 of their 183 stable charges (4%).", "definitions": "Couplings are for H = S·A·I, with the state's whole spin S, and include the sign of the isotope's magnetic moment. The isotropic part a is the contact term. The axial part b is half of the dipolar principal value of largest size, so an axial tensor has a + 2b along its axis and a − b across it. At g = 2, 28.0 MHz splits a line by 1 mT. Vzz is the electric field gradient's principal value of largest size, and η is |Vxx − Vyy|/|Vzz|. In the methods other than HSE06, b and Vzz are from the principal values whose axes lie nearest to HSE06's. An atom's spin is the net spin, in electrons, of all the space that is nearer to it than to any other atom, so a vacancy's is shared among its neighbours. The parts by angular momentum are those within its PAW sphere, which misses much of a diffuse orbital and can take in some of a neighbour's. Places are in Å from the defect's middle. They and the axes are in the Cartesian frame of the primitive cell below. A small v is a vacancy.", "notes": ["Another state, with S = 0, was relaxed too, and in HSE06 lies 0.13 eV above this one.", "Spin lies in the d shell of La. Except in high-spin d⁵ and octahedral d³, the missing orbital term can change its couplings by up to a factor of three, or even their sign."], "structure_in_HSE06": {"in_words": "A 4-fold site of O is empty. A 6-fold site of O is empty. The two empty sites are 3.14 Å apart.", "atoms_as_element_x_y_z_spin": ["La 0.00 3.29 -0.52 0.48", "La 2.00 0.05 -0.52 0.17", "La -2.00 0.05 -0.52 0.17", "La 0.00 1.18 -3.55 0.08", "La 0.00 1.20 2.58 0.11", "La 0.00 -3.43 -0.48 0.01", "La 2.02 -2.29 2.65 0.01", "La -2.01 -2.30 2.65 0.01", "O -1.98 -0.05 -2.95 0.04", "O 1.98 -0.05 -2.95 0.04", "O 0.00 3.50 -3.00 0.13", "O 1.95 0.00 3.25 0.00", "O -1.95 0.00 3.25 0.00", "O 0.00 -3.37 3.30 0.00", "O -1.96 -2.27 -1.11 0.00", "O 1.96 -2.27 -1.11 0.00", "O 2.06 2.33 1.12 0.06", "O -2.06 2.33 1.12 0.06"]}, "spin_on_all_atoms_by_element": {"HSE06": {"La": 1.32, "O": 0.68}, "DD-PBE0": {"La": 1.32, "O": 0.68}, "r²SCAN": {"La": 1.36, "O": 0.64}, "PBEsol": {"La": 1.34, "O": 0.66}}, "isotopes": {"¹³⁹La": {"I": "7/2", "γ/2π_MHz/T": 6.061, "Q_barn": 0.2, "natural_abundance_percent": 99.91, "tests_on_radicals": {"with pure d spin": "none", "with s-like spin": {"all_electron_a_in_HSE06_MHz": 2920, "VASP's_error_percent": {"HSE06": -8, "r²SCAN": -11, "PBEsol": -17}}, "VASP's_error_in_b_in_HSE06_percent": -2}}, "¹⁷O": {"I": "5/2", "γ/2π_MHz/T": -5.774, "Q_barn": -0.0256, "natural_abundance_percent": 0.038, "tests_on_radicals": {"with s-like spin": {"all_electron_a_in_HSE06_MHz": -275, "VASP's_error_percent": {"HSE06": 3, "r²SCAN": 15, "PBEsol": 6}}, "with pure p spin": {"all_electron_a_in_HSE06_MHz": -58.8, "VASP's_error_percent": {"HSE06": 5, "r²SCAN": 69, "PBEsol": 19}}, "VASP's_error_in_b_in_HSE06_percent": 2}}}, "about_the_shells": "No symmetry was imposed on the runs. The approximate point group has those of the crystal's operations that keep the nearby atoms within 0.07 Å (0.2 Å in a flexible network, if its bonds match), and the main spins and their couplings within 15%, in HSE06 or on a mesh if one was run. Spins and tensors are averaged over it, since the supercell and its k-point often have less symmetry than the defect. Where they split like nuclei by more than that, the group found is too low. A shell is the nuclei of one element that lie about as far from the defect's middle and whose principal values match within about 5% of the largest, by symmetry or by chance. Its values are their mean, and its place, neighbours and axis are those of one of them. Only the defect's own atoms, those with the most spin and the most strongly coupled are given, and none that lies nearly as close to the defect's image in the next cell. The values are for one frozen structure, whose spin can be gathered on fewer atoms than ESR finds. A real centre that hops or tunnels between like distortions shows their average, and one on another of the host's sites may differ.", "approximate_point_group": "Cs", "shells": [{"nucleus": "¹³⁹La", "count": 1, "role": "the one with the most spin in HSE06", "place_Å": "0.00 3.29 -0.52", "neighbours": "6 O at 2.41 to 3.05 Å", "spin_on_each_atom": {"HSE06": 0.484, "DD-PBE0": 0.477, "r²SCAN": 0.52, "PBEsol": 0.417}, "spin_in_its_sphere_in_HSE06": {"s": 0.008, "p": 0.02, "d": 0.166, "f": 0.021}, "isotropic_a_MHz": {"HSE06": 165, "DD-PBE0": 160, "r²SCAN": 227, "PBEsol": 132}, "axial_b_MHz": {"HSE06": 7.48, "DD-PBE0": 7.45, "r²SCAN": 9.45, "PBEsol": 6.17}, "principal_values_in_HSE06_MHz": [180, 162, 153], "axis_of_b_in_HSE06": "0.00 0.97 0.23"}, {"nucleus": "¹³⁹La", "count": 1, "place_Å": "0.00 1.20 2.58", "from_the_nearest_atom_with_the_most_spin_Å": 3.74, "neighbours": "6 O at 2.35 to 2.77 Å", "spin_on_each_atom": {"HSE06": 0.113, "DD-PBE0": 0.112, "r²SCAN": 0.125, "PBEsol": 0.097}, "spin_in_its_sphere_in_HSE06": {"s": 0.003, "p": 0.006, "d": 0.026, "f": 0.011}, "isotropic_a_MHz": {"HSE06": 59.9, "DD-PBE0": 58.0, "r²SCAN": 68.7, "PBEsol": 45.9}, "axial_b_MHz": {"HSE06": 7.78, "DD-PBE0": 7.78, "r²SCAN": 8.25, "PBEsol": 5.98}, "principal_values_in_HSE06_MHz": [75.5, 52.8, 51.5], "axis_of_b_in_HSE06": "0.00 0.07 1.00"}, {"nucleus": "¹³⁹La", "count": 1, "place_Å": "0.00 1.18 -3.54", "from_the_nearest_atom_with_the_most_spin_Å": 3.69, "neighbours": "6 O at 2.38 to 2.85 Å", "spin_on_each_atom": {"HSE06": 0.082, "DD-PBE0": 0.084, "r²SCAN": 0.077, "PBEsol": 0.131}, "spin_in_its_sphere_in_HSE06": {"s": -0.001, "p": 0.004, "d": 0.029, "f": 0.008}, "isotropic_a_MHz": {"HSE06": -38.1, "DD-PBE0": -37.5, "r²SCAN": -30.0, "PBEsol": 5.31}, "axial_b_MHz": {"HSE06": 3.7, "DD-PBE0": 3.82, "r²SCAN": 3.9, "PBEsol": 3.8}, "principal_values_in_HSE06_MHz": [-43.1, -40.6, -30.8], "axis_of_b_in_HSE06": "0.00 0.69 0.72"}, {"nucleus": "¹³⁹La", "count": 2, "place_Å": "-2.00 0.05 -0.52", "from_the_nearest_atom_with_the_most_spin_Å": 3.81, "neighbours": "5 O at 2.35 to 2.88 Å", "spin_on_each_atom": {"HSE06": 0.17, "DD-PBE0": 0.17, "r²SCAN": 0.167, "PBEsol": 0.165}, "spin_in_its_sphere_in_HSE06": {"s": 0.001, "p": 0.006, "d": 0.06, "f": 0.008}, "isotropic_a_MHz": {"HSE06": -4.54, "DD-PBE0": -4.69, "r²SCAN": 1.9, "PBEsol": 3.5}, "axial_b_MHz": {"HSE06": 8.31, "DD-PBE0": 8.4, "r²SCAN": 8.78, "PBEsol": 7.3}, "principal_values_in_HSE06_MHz": [-20.1, 12.1, -5.65]}, {"nucleus": "¹³⁹La", "count": 2, "place_Å": "-2.01 -2.30 2.65", "from_the_nearest_atom_with_the_most_spin_Å": 6.73, "neighbours": "6 O at 2.34 to 2.73 Å", "spin_on_each_atom": {"HSE06": 0.01, "DD-PBE0": 0.01, "r²SCAN": 0.007, "PBEsol": 0.004}, "spin_in_its_sphere_in_HSE06": {"p": 0.001, "d": 0.002}, "isotropic_a_MHz": {"HSE06": 13.1, "DD-PBE0": 12.8, "r²SCAN": 9.63, "PBEsol": 8.14}, "axial_b_MHz": {"HSE06": 1.01, "DD-PBE0": 1.01, "r²SCAN": 0.73, "PBEsol": 0.43}, "principal_values_in_HSE06_MHz": [15.1, 12.2, 11.9], "axis_of_b_in_HSE06": "-0.58 -0.27 0.77"}, {"nucleus": "¹³⁹La", "count": 2, "place_Å": "-1.96 -2.29 -3.54", "from_the_nearest_atom_with_the_most_spin_Å": 6.64, "neighbours": "7 O at 2.32 to 2.74 Å", "spin_on_each_atom": {"HSE06": 0.005, "DD-PBE0": 0.005, "r²SCAN": 0.005, "PBEsol": 0.008}, "spin_in_its_sphere_in_HSE06": {"d": 0.003, "f": 0.001}, "isotropic_a_MHz": {"HSE06": 9.71, "DD-PBE0": 9.74, "r²SCAN": 9.1, "PBEsol": 9.81}, "axial_b_MHz": {"HSE06": -0.16, "DD-PBE0": -0.16, "r²SCAN": -0.17, "PBEsol": -0.19}, "principal_values_in_HSE06_MHz": [9.98, 9.76, 9.38], "axis_of_b_in_HSE06": "-0.03 -0.26 0.97"}, {"nucleus": "¹³⁹La", "count": 2, "place_Å": "-3.91 1.16 -3.51", "from_the_nearest_atom_with_the_most_spin_Å": 5.36, "neighbours": "7 O at 2.35 to 2.80 Å", "spin_on_each_atom": {"HSE06": 0.025, "DD-PBE0": 0.025, "r²SCAN": 0.024, "PBEsol": 0.031}, "spin_in_its_sphere_in_HSE06": {"p": 0.001, "d": 0.009, "f": 0.003}, "isotropic_a_MHz": {"HSE06": -7.61, "DD-PBE0": -7.62, "r²SCAN": -8.87, "PBEsol": -5.34}, "axial_b_MHz": {"HSE06": 0.7, "DD-PBE0": 0.75, "r²SCAN": 0.76, "PBEsol": 0.98}, "principal_values_in_HSE06_MHz": [-8.51, -8.12, -6.2], "axis_of_b_in_HSE06": "0.84 0.37 0.40"}, {"nucleus": "¹⁷O", "count": 2, "place_Å": "-1.98 -0.05 -2.95", "from_the_nearest_atom_with_the_most_spin_Å": 4.58, "neighbours": "4 La at 2.32 to 2.43 Å", "spin_on_each_atom": {"HSE06": 0.04, "DD-PBE0": 0.04, "r²SCAN": 0.032, "PBEsol": 0.044}, "spin_in_its_sphere_in_HSE06": {"p": 0.011}, "isotropic_a_MHz": {"HSE06": -0.7, "DD-PBE0": -0.66, "r²SCAN": -1.04, "PBEsol": -0.14}, "core's_part_of_a_in_HSE06_MHz": 1.01, "axial_b_MHz": {"HSE06": -1.94, "DD-PBE0": -1.95, "r²SCAN": -2.06, "PBEsol": -1.51}, "principal_values_in_HSE06_MHz": [-4.59, 1.84, 0.63], "axis_of_b_in_HSE06": "0.10 0.94 0.33", "quadrupole_coupling_eQVzz/h_MHz": {"HSE06": 0.94, "DD-PBE0": 0.95, "r²SCAN": 0.9, "PBEsol": 0.9}, "η_in_HSE06": 0.71}], "agreement_between_methods": {"about": "Each is against HSE06. The overlap is 1 − Σ|s − s′|/Σ(|s| + |s′|) over all atoms, and is 1 where their spins are the same. The counts and the mean are over the shells above that have a principal value of 5 MHz or more in HSE06, and the mean is of the changes' sizes, in the principal value whose axis lies nearest to that of HSE06's largest. DD-PBE0 has nearly HSE06's share of exact exchange in this host, so their agreement is little test.", "DD-PBE0": {"overlap_of_the_atoms'_spins": 0.99, "shells_with_the_same_sign_of_a": "7 of 7", "same_strongest_shell": true, "mean_change_in_the_largest_principal_value_percent": 2}, "r²SCAN": {"overlap_of_the_atoms'_spins": 0.96, "shells_with_the_same_sign_of_a": "6 of 7", "same_strongest_shell": true, "mean_change_in_the_largest_principal_value_percent": 21}, "PBEsol": {"overlap_of_the_atoms'_spins": 0.91, "shells_with_the_same_sign_of_a": "5 of 7", "same_strongest_shell": true, "mean_change_in_the_largest_principal_value_percent": 37}}, "host_crystal": {"space_group": "P-3m1", "primitive_cell_Å": ["3.9352 0.0000 0.0000", "-1.9676 3.4080 0.0000", "0.0000 0.0000 6.1270"], "supercell_matrix": [[2, 4, 0], [2, -2, 0], [-1, -2, -2]], "nearest_image_Å": 13.6}, "run_times": ["a rough start in PBEsol or PBEsol+U, an HSE06 relaxation, and the couplings in HSE06 and then in the three other methods, in VASP (118 atoms): 12,037 s on 16 vCPUs (Intel Xeon).", "a rough start in PBEsol or PBEsol+U and an HSE06 relaxation of the other state, in VASP (118 atoms): 3,407 s on 16 vCPUs (AMD EPYC)."]}